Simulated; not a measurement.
{"property": "core-level binding energies and their shifts (XPS)", "surface": "bare Pd(111)", "species": "MgCp2 (bis(cyclopentadienyl)magnesium), after a reaction on the surface. It is split into C5H5Mg (bonded to the surface's Pd) and C5H5 (bonded to the surface's Pd). Within the adsorbate 5 Mg–C bonds opened.", "structure_from": "r²SCAN+rVV10 in our DFT code relaxed it, after a search with a learned potential. That search was for the whole adsorbate and met this product on the way, so other products may lie lower, and the barrier to it wasn't calculated. In that functional it lies at -3.60 eV from the clean slab and the free adsorbate.", "series": ["Core levels of the products of the adsorption of the compounds MCp2 on bare Pd(111), changing the central atom M", "Core levels of the products of the adsorption of MgCp2 on the close-packed faces of bare metals, changing the metal"], "slab": "The slab was cut from the bulk crystal, with 4 atomic layers. The lowest 2 are held at the bulk's places. Here its cell has 64 Pd, Mg, 10 C and 10 H in all, on 1.05 nm², which makes 0.95 of the added species per nm².", "definition": "A binding energy is the energy that takes one electron out of that atom's core shell, with the other electrons relaxed and the nuclei held, as in the main line of an X-ray photoelectron spectrum (XPS). It counts from the Fermi level. For a shift from a gas, the clean face's work function is added. A shift is this line less the other, so that a positive one is a higher binding energy. Its initial-state part is the change in the depth of the shell's Kohn–Sham level without a hole, and its final-state part is the rest, which is negative where the hole is better screened. Satellites, multiplets and vibrations are left out.", "method": "Plane-wave PAW DFT in VASP 6.6.1, in r²SCAN, RPBE and PBEsol, all on that one structure, with a cutoff of 450 eV, real-space projectors, Gaussian smearing of 0.15 eV, a shifted 3×3 mesh, and the Coulomb kernel cut off across the vacuum. The PAW files are Pd, Mg_GW, C and H. Each energy is the difference of two self-consistent total energies, with and without the hole (ΔSCF). The hole is spherical and has no spin, and the rest of the core is frozen. The runs have no spin. The electron goes to the Fermi level. Our own classical correction, for a charge and its mirror image with the calculated dipole, takes out the repulsion of the hole's periodic images. Charges are Bader's, from critic2, and count the hole's own. They're only a rough guide to a shift, since a hole makes its atom's basin swell, and the border between two atoms of one element moves easily. So a species' gain of Bader electrons overstates what the hole draws from the slab, most of all where its atom is bonded to the surface. A bond here is a distance within about 0.4 Å of the sum of two covalent radii.", "scale": "The calculation gives only differences, so each functional is made to match one measured line of each element, which no shift depends on: Mg 2p3/2 at 49.5 eV from the Fermi level in magnesium (as given by the X-Ray Data Booklet); C 1s at 290.84 eV in CH4 gas (as given by Wang and Chong, 2025); Pd 3d5/2 at 335.08 eV from the Fermi level in palladium (as given by NIST Technical Note 1289).", "known_errors": "Our lab check was on faces of metals, clean and with atoms or small molecules. r²SCAN missed 19 measured shifts of the substrate's own top atoms by 0.07 eV on average, or 20% of their mean size (RPBE by 0.06 eV and PBEsol by 0.06 eV), and by 0.1 at most, and had the right sign in 15 of the 15 of 0.2 eV or more. It missed 34 binding energies by 0.20 eV on average, or 0.05% (RPBE by 0.26 eV and PBEsol by 0.27 eV), and by 0.7 at most. In a change of those from one species or surface to another it missed by 0.29 eV, or 23% of the changes' mean size. That met our own marks. It had no case like this one, with such a species on this sort of substrate, so these values' errors may be larger. The scale of Mg is set in a metallic crystal, and carries over to other materials less well. On such scales r²SCAN's binding energies of gases were off from measurements by -0.1 to +0.1 eV for Sn, -1.2 to -0.3 eV for Ti, -1.1 to -0.3 eV for Cr, +0.3 to +0.4 eV for Fe and +0.2 to +0.9 eV for Co (at most 0.3%), and no other element was tested. A distance between such a line and another element's has that error too, and shifts between like compounds should be surer. On the molecules by which we chose the PAW files, r²SCAN's shifts differed on average from those of all-electron PySCF, whose whole core relaxes, by 0.29 eV for Mg (12%; 4 molecules; 0.07 eV in the final-state part alone), 0.05 eV for C (1%; 10 molecules; 0.03 eV in the final-state part alone) and 0.12 eV for Pd (in a shift of only 0.0; 2 molecules; 0.01 eV in the final-state part alone). In tests on Al, Cu or Ru, a line moved by 0.02 eV on average and 0.07 at most with the holes twice as far apart, at the same coverage (6 holes, in PBEsol); by 0.01 eV on average and 0.02 at most with a finer k-mesh (6 holes, in PBEsol); by 0.04 eV on average and 0.14 at most with a cutoff of 600 eV and exact projectors (6 holes, in r²SCAN). At the top of a tall species the holes' distance moved one by 0.11 eV. No thicker slab of a metal was tested. No shift of a surface species from a free molecule was checked against measurements, and such a one also has the error of the face's vacuum level. The lines are for this coverage, and include the field of the species in the other cells. In three PBEsol tests outside metals, a quarter of the coverage moved a line by 0.14 to 0.37 eV, or 14 to 27% of the species' change to the vacuum level. A line also depends on its structure: bonds 0.02 Å shorter moved one molecule's Hf 4f by 0.22 eV.", "substrate": {"about": "Its own lines are of a hole in a supercell of 64 atoms of the bulk crystal, at the slab's calculated lattice. The scales' crystals have lattices of their own, so even a pure metal's line can differ a little from the one that sets its scale.", "binding_energy_eV": {"Pd 3d5/2": {"r²SCAN": 335.09, "RPBE": 335.09, "PBEsol": 335.09}}, "clean_face's_work_function_eV": {"r²SCAN": 5.28, "RPBE": 5.08, "PBEsol": 5.4}, "work_function_with_the_species_in_r²SCAN_eV": 4.65}, "lines": [{"line": "Mg 2p3/2", "atom": "Mg1", "which_is": "Mg in C5H5Mg, bonded to 5 C, and to 3 Pd of the surface", "atoms_like_it_with_itself": 1, "bond_lengths_ang": {"C": [2.33, 2.33, 2.34, 2.34, 2.34], "surface Pd": [2.61, 2.62, 2.71]}, "height_over_the_clean_face's_outermost_heavy_atom_ang": 2.1, "binding_energy_eV": {"r²SCAN": 49.35, "RPBE": 49.37, "PBEsol": 49.24}, "shifts": [{"from": "free MgCp2's Mg bonded to 10 C", "eV": {"r²SCAN": -2.03, "RPBE": -2.07, "PBEsol": -1.86}, "initial-state_part_in_r²SCAN_eV": 0.52, "final-state_part_in_r²SCAN_eV": -2.55}], "in_r²SCAN": {"bader_charge_without_and_with_the_hole_e": [1.57, 1.57], "species'_gain_of_bader_electrons_with_the_hole": 0.94, "correction_for_the_hole's_images_already_included_eV": -0.03}}, {"line": "C 1s", "atom": "C2", "which_is": "C in C5H5, bonded to H and 2 C, and to Pd of the surface", "atoms_like_it_with_itself": 5, "bond_lengths_ang": {"H": [1.08], "C": [1.43, 1.46], "surface Pd": [2.19]}, "height_over_the_clean_face's_outermost_heavy_atom_ang": 2.2, "binding_energy_eV": {"r²SCAN": 284.08, "RPBE": 284.1, "PBEsol": 284.17}, "shifts": [{"from": "free MgCp2's C bonded to H, 2 C and Mg", "eV": {"r²SCAN": -0.61, "RPBE": -0.72, "PBEsol": -0.51}, "initial-state_part_in_r²SCAN_eV": 2.25, "final-state_part_in_r²SCAN_eV": -2.86}], "in_r²SCAN": {"bader_charge_without_and_with_the_hole_e": [-0.1, -1.17], "species'_gain_of_bader_electrons_with_the_hole": 0.84, "range_of_the_like_atoms'_initial-state_shifts_from_this_one_eV": [-0.17, 0.05], "correction_for_the_hole's_images_already_included_eV": 0.0}}, {"line": "C 1s", "atom": "C3", "which_is": "C in C5H5Mg, bonded to H, 2 C and Mg", "atoms_like_it_with_itself": 5, "bond_lengths_ang": {"H": [1.08], "C": [1.42, 1.42], "Mg": [2.34]}, "height_over_the_clean_face's_outermost_heavy_atom_ang": 4.1, "doubt": "The hole draws much of an electron from the slab, although it lies over 4 Å above the surface. That state may be weak in a spectrum, whose main line would then lie higher.", "binding_energy_eV": {"r²SCAN": 284.04, "RPBE": 284.06, "PBEsol": 284.06}, "shifts": [{"from": "free MgCp2's C bonded to H, 2 C and Mg", "eV": {"r²SCAN": -0.65, "RPBE": -0.75, "PBEsol": -0.62}, "initial-state_part_in_r²SCAN_eV": 0.92, "final-state_part_in_r²SCAN_eV": -1.57}], "in_r²SCAN": {"bader_charge_without_and_with_the_hole_e": [-0.25, -1.28], "species'_gain_of_bader_electrons_with_the_hole": 0.51, "correction_for_the_hole's_images_already_included_eV": -0.2}}, {"line": "Pd 3d5/2", "atom": "Pd4", "which_is": "surface Pd bonded to 9 Pd, and to 2 C of the species", "atoms_like_it_with_itself": 2, "bond_lengths_ang": {"Pd": "2.75 to 2.86", "species C": [2.19, 2.23]}, "height_over_the_clean_face's_outermost_heavy_atom_ang": 0.1, "binding_energy_eV": {"r²SCAN": 335.78, "RPBE": 335.72, "PBEsol": 335.7}, "shifts": [{"from": "the substrate's own line", "eV": {"r²SCAN": 0.7, "RPBE": 0.63, "PBEsol": 0.61}, "initial-state_part_in_r²SCAN_eV": 0.39, "final-state_part_in_r²SCAN_eV": 0.31}], "in_r²SCAN": {"bader_charge_without_and_with_the_hole_e": [0.08, 0.24], "correction_for_the_hole's_images_already_included_eV": 0.0}}, {"line": "Pd 3d5/2", "atom": "Pd5", "which_is": "surface Pd bonded to 9 Pd, and to Mg of the species", "atoms_like_it_with_itself": 3, "bond_lengths_ang": {"Pd": "2.72 to 2.80", "species Mg": [2.62]}, "height_over_the_clean_face's_outermost_heavy_atom_ang": 0.0, "binding_energy_eV": {"r²SCAN": 335.14, "RPBE": 335.1, "PBEsol": 335.07}, "shifts": [{"from": "the substrate's own line", "eV": {"r²SCAN": 0.06, "RPBE": 0.02, "PBEsol": -0.01}, "initial-state_part_in_r²SCAN_eV": -0.27, "final-state_part_in_r²SCAN_eV": 0.33}], "in_r²SCAN": {"bader_charge_without_and_with_the_hole_e": [-0.29, -0.06], "range_of_the_like_atoms'_initial-state_shifts_from_this_one_eV": [-0.06, 0.03], "correction_for_the_hole's_images_already_included_eV": 0.0}}, {"line": "Pd 3d5/2", "atom": "Pd6", "which_is": "surface Pd bonded to 9 Pd, and to C of the species", "atoms_like_it_with_itself": 1, "bond_lengths_ang": {"Pd": "2.72 to 2.80", "species C": [2.09]}, "height_over_the_clean_face's_outermost_heavy_atom_ang": 0.1, "binding_energy_eV": {"r²SCAN": 335.7, "RPBE": 335.63, "PBEsol": 335.6}, "shifts": [{"from": "the substrate's own line", "eV": {"r²SCAN": 0.61, "RPBE": 0.54, "PBEsol": 0.52}, "initial-state_part_in_r²SCAN_eV": 0.2, "final-state_part_in_r²SCAN_eV": 0.41}], "in_r²SCAN": {"bader_charge_without_and_with_the_hole_e": [0.07, 0.24], "correction_for_the_hole's_images_already_included_eV": 0.0}}], "agreement_of_the_functionals": {"shifts_whose_sign_they_agree_on": 5, "shifts_whose_sign_they_disagree_on": 0, "other_shifts_within_0.1_eV_of_zero_in_one_or_more": 1, "their_mean_span": "0.13 eV, or 17% of the shifts' mean size"}, "clean_face's_top_atoms'_binding_energies_in_r²SCAN_eV": ["Pd bonded to 9 Pd, 0.0 Å deep: 334.83", "Pd bonded to 12 Pd, 2.2 Å deep: 335.02"], "structure": {"about": "In Å, with z along the outward normal. The atoms with lines are numbered, and the rest of the species and the slab's nearest atoms follow.", "cell_ang": [[11.004, 0.0, 0.0], [-5.502, 9.529, 0.0], [0.0, 0.0, 21.0]], "atoms": ["Mg1 0.00 0.00 0.00", "C2 4.94 1.11 0.06", "C3 1.04 0.73 1.96", "Pd4 5.63 1.52 -1.99", "Pd5 -1.26 -0.92 -2.11", "Pd6 7.03 -0.91 -2.05", "C -1.20 0.24 1.99", "C -0.25 1.30 1.93", "C 0.90 -0.68 2.03", "C -0.48 -0.98 2.05", "H -2.27 0.35 2.02", "H -0.48 2.35 1.88", "H 1.97 1.28 1.95", "H 1.70 -1.41 2.09", "H -0.91 -1.97 2.12", "C 6.35 0.84 0.02", "C 6.55 -0.60 -0.04", "C 5.22 -1.21 0.02", "C 4.24 -0.17 0.06", "H 4.49 2.03 0.41", "H 7.12 1.54 0.33", "H 7.41 -1.08 0.43", "H 5.05 -2.24 0.33", "H 3.23 -0.29 0.42", "Pd 4.22 -0.91 -1.99", "Pd 0.12 1.52 -2.12", "Pd 1.48 -0.91 -2.07", "Pd 5.64 -3.32 -2.11", "Pd -2.61 -3.29 -2.09", "Pd -2.63 -0.11 -4.34", "Pd 0.13 -3.28 -2.08", "Pd -1.24 -2.50 -4.36", "Pd -2.58 1.50 -2.09", "Pd 7.02 3.89 -2.10", "Pd 4.25 3.89 -2.09", "Pd 0.14 -0.11 -4.35", "Pd 7.01 -2.48 -4.34", "Pd 5.63 -0.11 -4.34", "Pd 4.27 2.26 -4.31", "Pd 7.00 2.26 -4.32", "Pd 2.82 1.51 -2.08", "Pd 8.37 6.23 -2.10"]}, "run_times": ["the ground state of a slab in VASP, in PBEsol and then RPBE and then r²SCAN (85 atoms): 1,917 s on 16 vCPUs (Intel Xeon).", "a core hole of a slab in VASP, in PBEsol and then RPBE and then r²SCAN, 6 runs (85 atoms): 1,708 to 3,227 s each on 16 vCPUs (AMD EPYC, Intel Xeon)."]}